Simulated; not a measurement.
{"formula": "CuGaAl", "space_group": "P4/nmm", "property": "plasma frequency and Fermi velocity", "method": {"name": "r²SCAN", "program": "The DFT code and BoltzTraP2 26.3.1", "known_error": "In our tests on 28 metals, its plasma frequencies missed the measured ones by 13% in the median and were mostly too high, most of all in the magnets Fe and FeSn, at 1.7 and 2.6 times the measured."}, "notes": ["BoltzTraP2 interpolated the bands from 205 irreducible k-points. The sums over the Fermi surface are at 300 K, without spin–orbit coupling. The plasma frequency is Drude's, unscreened. All electrons are taken to have one mean free path λ, which isn't calculated. Correlations that make electrons heavier are left out."], "values": {"plasma_frequency_eV": 7.88, "rms_fermi_velocity_1e5_m_per_s": 11.6, "resistivity_times_mean_free_path_1e-16_ohm_m2": 9.68, "lowest_plasma_frequency_eV": 7.29, "highest_plasma_frequency_eV": 8.16, "resistivity_times_mean_free_path_along_best_axis_1e-16_ohm_m2": 9.04, "resistivity_times_mean_free_path_along_worst_axis_1e-16_ohm_m2": 11.2}, "structure": {"origin_choice": 2, "cell": {"a": 4.076, "c": 5.671}, "sites": [["Cu", "2c", 0.25, 0.25, 0.2527], ["Ga", "2a", 0.75, 0.25, 0], ["Al", "2b", 0.75, 0.25, 0.5]], "relaxed_in": "r²SCAN", "starting_structure": "a calculated one from the Open Quantum Materials Database"}, "ground_state": {"method": "r²SCAN", "program": "dft", "energy_above_hull_meV_per_atom": 12, "magnetic_order": "none"}, "notes_on_the_results": {"notes": ["The plasma frequency is 8.16 eV in the ab plane and 7.29 along c, with a root mean square of 7.88. On their own k-mesh, these sums have 0.28 states per eV and atom at the Fermi level.", "The resistivity times λ is 9.04 × 10⁻¹⁶ Ω m² in the ab plane and 11.2 along c, with a harmonic mean of 9.68.", "The remaining notes are on the crystal's structure and ground state.", "The crystal lies 12 meV per atom above another structure of this formula, one from Alexandria in space group F-43m."]}, "run_times": {"this_property": ["r²SCAN single point with band energies, 3 runs (6 atoms, 490 k-points): from 6 s (bands at 90 k-points) to 17 s (bands at 320 k-points) on 4 vCPUs, summing to 30 s.", "BoltzTraP2, band interpolation and Boltzmann transport, 2 runs (6 atoms, 6 bands): 9 s (205 irreducible k-points) and 10 s (90 irreducible k-points) on 4 vCPUs (AMD EPYC).", "Together these used 3.3 vCPU-minutes."]}}